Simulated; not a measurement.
{"formula": "CuInS2", "space_group": "I-42d", "property": "the optical frequencies, with the atoms that move in each", "method": {"name": "lattice dynamics at Γ, starting from the crystal as relaxed in revPBE", "program": "our DFT code", "run_in": "revPBE", "as_run": ["Our DFT code calculated the vibrations at Γ by perturbation theory in revPBE, for the relaxed crystal."], "in_general": "The harmonic frequencies at the zone centre of the primitive cell are calculated in the ground state's own method and magnetic order, for a metal or an insulator. They leave out the longitudinal shift, anharmonicity and the rest of the zone, so they can't show that a crystal is stable. Against 15 or more crystals' measurements, r²SCAN's and HSE06's highest frequency was typically 2 or 3% off, more if soft. Our DFT code gives the force constants, or VASP the forces on displaced atoms, from which our own scripts take them. The scripts impose the crystal's symmetry and the acoustic sum rule, and find the modes."}, "notes": ["Our DFT code calculated the vibrations at Γ by perturbation theory in revPBE, for the relaxed crystal."], "structure": {"cell": {"a": 5.627, "c": 11.337}, "sites": [["Cu", "4a", 0, 0, 0], ["In", "4b", 0, 0, 0.5], ["S", "8d", 0.2219, 0.25, 0.125]], "relaxed_in": "revPBE", "starting_structure": "a measured one from the Crystallography Open Database"}, "values": {"lowest_optical_vibration_at_Γ_in_cm⁻¹": 69, "highest_vibration_at_Γ_without_the_longitudinal_shift_in_cm⁻¹": 291}, "notes_on_the_results": {"notes": ["Optical vibrations at Γ in cm⁻¹, each with the element that has the largest share of its kinetic energy: 69 (×2, 70% Cu), 74 (56% Cu), 82 (×2, 64% In), 87 (55% Cu), 125 (×2, 65% Cu), 141 (51% In), 205 (75% S), 216 (×2, 79% S), 254 (100% S), 259 (100% S), 266 (×2, 82% S), 283 (×2, 87% S), 286 (100% S), 290 (90% S), 291 (88% S).", "Each element's frequency in cm⁻¹, if one of its atoms moved in every primitive cell, all in step, with the other atoms held, as a root mean square over sites and directions: Cu 107, In 135 and S 246. The root mean square of all the frequencies at Γ, with the three acoustic ones as zero, is 194 cm⁻¹."]}, "run_times": {"this_calculation": ["Our DFT code, revPBE DFPT Γ-point phonons with their ground state (8 atoms, 600 k-points): 1.8 min on 16 vCPUs (AMD EPYC)."]}}